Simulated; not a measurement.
{"formula": "TlZrS2Cl", "space_group": "P2_1/m", "property": "orbital make-up of the electronic states", "method": {"name": "r²SCAN+rVV10, with Löwdin's projections of the states", "program": "our DFT code", "known_error": "In our tests on 61 crystals, our DFT code and VASP agreed within 0.05 eV on a centre and 1 point on a share nine times in ten, but another choice of orbitals often changes a share by 10 to 60% of itself, and typically moves a centre by 0.1 eV, or by 0.3 for an early metal's d and 0.7 for a metal's p."}, "notes": ["Our DFT code projects the states on free atoms' orbitals, made orthogonal by Löwdin's method, and our own script averages over energy, so counts and shares are approximate.", "A shell's centre is the mean energy of the middle 80% of its filled states, over all its element's atoms, and its marks are the means around their 10% and 90% points. Its count includes its share of the bonds, so a formally empty shell has one too.", "Energies are from the valence-band top, and states are counted down to −17 eV. A shell may have gaps between its marks, so its centre is a mean and needn't be a level. Weight in a distant band can pull a mark far out, and the centre too.", "The shares of the highest filled and the lowest empty state are means over any states that are degenerate with them. Those within 0.3 eV can differ, since a flatter band nearby can outweigh that state.", "The rest of the states lies in shells that aren't named, such as most elements' outer s, or in no orbital, as between the atoms. Most metals' empty p shells aren't projected on, so their neighbours' counts and shares take in part of that weight.", "These states are calculated without spin–orbit coupling, which would split Tl 6p.", "The remaining notes are on the crystal's structure and ground state.", "The gap in r²SCAN+rVV10 is typically 20 to 30% too narrow, by our tests."], "values": {"filled_shells": {"Tl 6s": {"electrons_per_atom": 1.9, "centre_eV": -3.9, "lower_mark_eV": -5.7, "upper_mark_eV": -0.9}, "Tl 6p": {"electrons_per_atom": 0.8, "centre_eV": null, "lower_mark_eV": null, "upper_mark_eV": -1.5}, "Zr 4d": {"electrons_per_atom": 2.5, "centre_eV": null, "lower_mark_eV": null, "upper_mark_eV": -1.5}, "S 3p": {"electrons_per_atom": 4.6, "centre_eV": -2.29, "lower_mark_eV": -4.2, "upper_mark_eV": -0.9}, "Cl 3p": {"electrons_per_atom": 5.4, "centre_eV": -2.82, "lower_mark_eV": -4.2, "upper_mark_eV": -1.5}}, "shares_within_0.3_eV_of_the_valence_band_top_percent": {"S 3p": 75, "Tl 6s": 16, "Cl 3p": 4, "Zr 4d": 2, "Tl 6p": 1, "the rest": 2}, "shares_within_0.3_eV_of_the_conduction_band_bottom_percent": {"Zr 4d": 75, "S 3p": 15, "Tl 6p": 2, "the rest": 8}, "shares_of_the_highest_filled_state_percent": {"S 3p": 73, "Tl 6s": 20, "Cl 3p": 4, "Tl 6p": 1, "the rest": 2}, "shares_of_the_lowest_empty_state_percent": {"Zr 4d": 79, "S 3p": 12, "Tl 6p": 3, "the rest": 7}}, "structure": {"cell": {"a": 8.353, "b": 3.716, "c": 8.803, "beta": 107.76}, "sites": [["Tl", "2e", 0.1986, 0.25, 0.2618], ["Zr", "2e", 0.6845, 0.25, 0.1467], ["S", "2e", 0.1239, 0.25, 0.8834], ["S", "2e", 0.5324, 0.25, 0.8421], ["Cl", "2e", 0.7876, 0.25, 0.4401]], "relaxed_in": "r²SCAN+rVV10", "starting_structure": "a calculated one from the Alexandria database"}, "ground_state": {"method": "r²SCAN+rVV10", "program": "our DFT code", "energy_above_hull_meV_per_atom": 5, "magnetic_order": "none"}, "notes_on_the_results": {"notes": ["Part of Tl 6p lies far down, among the s bands, which pull its lower mark down to −13.2 eV, and can pull its centre too, which comes out at −5.14 eV, so neither is given as a value.", "Part of Zr 4d lies far down, among the s bands, which pull its lower mark down to −10.3 eV, and can pull its centre too, which comes out at −3.53 eV, so neither is given as a value."]}, "run_times": {"this_property": ["Our DFT code, r²SCAN+rVV10 single point with density of states (10 atoms, 84 k-points, 735-point k-mesh for the density of states): 34 s on 16 vCPUs (Intel Xeon)."]}}